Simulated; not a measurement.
{"formula": "ZrRu", "space_group": "Pm-3m", "property": "relaxed structure and ground state", "method": {"name": "MS2", "program": "VASP 6.6.1", "in_general": "The crystal is relaxed with density functional theory in VASP, a plane-wave PAW code, using MS2, a meta-GGA functional, with spin. DFT starts from a learned potential's guess (PET-MAD or PET-OMat) where that lies near the starting structure, and from the starting structure too where the guess goes far. A few collinear magnetic orders are tried wherever a moment survives, and the relaxation keeps the starting symmetry unless such an order lowers it. All this is at 0 K, for perfectly ordered crystals, without zero-point energy, spin–orbit coupling, a Hubbard U or long-range dispersion forces. VASP gives the energies, forces and stresses, and our own optimiser moves the atoms and the cell, with the stress corrected for the finite cutoff. In our tests, runs on one structure settled in states up to 0.17 eV per atom apart, and volumes were up to 8% too small."}, "structure": {"cell": {"a": 3.25}, "sites": [["Zr", "1a", 0, 0, 0], ["Ru", "1b", 0.5, 0.5, 0.5]], "relaxed_in": "MS2", "starting_structure": "a measured one from the Crystallography Open Database", "before_relaxation": {"space_group": "Pm-3m", "cell": {"a": 3.25}, "sites": [["Zr", "1a", 0, 0, 0], ["Ru", "1b", 0.5, 0.5, 0.5]]}}, "values": {"volume_Å3_per_atom": 17.17, "density_g_per_cm3": 9.3, "formation_energy_eV_per_atom": -0.7, "band_gap_eV": 0.0, "magnetic_order": "none"}, "measured": ["Measured at an unlisted temperature: a = 3.250 Å (Zeitschrift für Metallkunde 54, 455, 1963; COD 1539013). The relaxed volume is the same."], "notes_on_the_results": {"notes": ["Relaxed ZrRu: space group Pm-3m, 2 atoms in the primitive cell, 17.17 Å³ per atom, 9.30 g/cm³", "Neighbours: Zr has 8 Ru at 2.81 Å and 6 Zr at 3.25 Å. Ru has 8 Zr at 2.81 Å and 6 Ru at 3.25 Å.", "Formation energy: −0.700 eV per atom, from hcp Zr (space group P6_3/mmc) and hcp Ru (space group P6_3/mmc).", "Magnetism: no moments. No lower state came from starting with parallel spins. The first, coarse run had moments, which died in the relaxation.", "Band gap (MS2): none, so it is a metal. Its electrons could fill whole bands, but these overlap the next by at least 1.90 eV. The density of states at the Fermi level, averaged over about 0.1 eV, is 0.25 per eV per atom."]}, "run_times": {"this_calculation": ["VASP, MS2 single point, 3 runs (2 atoms, light settings): from 14 s (1,024 k-points) to 25 s (1,024 k-points, spin-polarised) on 4 vCPUs (AMD EPYC), summing to 61 s.", "The learned potential PET-OMat, finite-difference Hessian to precondition DFT's relaxation, 3 runs (2 atoms): 8 to 10 s each on 4 vCPUs (AMD EPYC), summing to 28 s.", "VASP, MS2 relaxation, 3 runs (2 atoms, 3 steps): from 73 s (3,456 k-points) to 3.0 min (1,372 k-points, spin-polarised) on 4 vCPUs (AMD EPYC), summing to 7.1 min.", "VASP, MS2 single point with band energies (2 atoms, 1,372 k-points, bands at 140 k-points): 41 s on 4 vCPUs (AMD EPYC).", "Together these used 37 vCPU-minutes."]}}